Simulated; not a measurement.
{"formula": "CoV2O6", "space_group": "C2/m", "property": "electronic permittivity and Born charges", "method": {"name": "HSE06 perturbation theory, with the ions held, on the structure from r²SCAN+U (U = 2.3 eV on Co and 1 eV on V), in its magnetic order", "program": "dft", "known_error": "In our tests of HSE06 on 15 magnetic insulators, beside four in which it gave no value or didn't finish, the electronic permittivity was typically 6% from the measured one, and no crystal's mean error was much over 10%, except in two compounds of Eu, whose values were 20 and 51% too high."}, "notes": ["The indices and the reflectance, at normal incidence, hold well below the gap and above the vibrations, and the polarisability is by Clausius and Mossotti's relation. A single permittivity is a mean over directions, and the single index and the reflectance follow from the mean electronic permittivity. The principal indices are listed lowest first, and the birefringence is their spread.", "Tensors have x along a and y in the plane of a and b, and a Born tensor is that of the atom at its site's listed position, with a row for each direction of the field. An element's sites are numbered in the structure's order.", "The structure's stability wasn't tested in HSE06.", "The remaining notes are on the crystal's structure and ground state.", "In our tests on oxides, the gap in r²SCAN with a U missed measured ones by 0.5 eV on average, and was about as often too wide as too narrow.", "r²SCAN+U can choose the wrong magnetic order, or give one to a crystal that really has none."], "caution": "The crystal's structure or ground state is in some doubt; see the notes after the results.", "values": {"electronic_permittivity": 5.04, "refractive_index": 2.24, "principal_refractive_indices": [2.123, 2.292, 2.315], "birefringence": 0.192, "reflectance_below_the_gap": 0.147, "electronic_polarisability_Å3_per_formula_unit": 13.8, "electronic_permittivity_tensor": [[5.34, 0, -0.11], [0, 5.26, 0], [-0.11, 0, 4.52]], "born_charges_e": [{"site": "Co", "mean": 2.62, "tensor": [[2.97, 0, -0.69], [0, 2.2, 0], [0.45, 0, 2.69]]}, {"site": "V", "mean": 5.09, "tensor": [[5.18, 0, 0.71], [0, 6.26, 0], [-0.17, 0, 3.84]]}, {"site": "O1", "mean": -1.88, "tensor": [[-3.5, 0, 0.57], [0, -0.85, 0], [0.48, 0, -1.29]]}, {"site": "O2", "mean": -2.68, "tensor": [[-1.27, 0, 0.47], [0, -5.26, 0], [0.73, 0, -1.52]]}, {"site": "O3", "mean": -1.84, "tensor": [[-1.9, 0, -1.41], [0, -1.24, 0], [-1.27, 0, -2.38]]}]}, "structure": {"cell": {"a": 9.269, "b": 3.464, "c": 6.7, "beta": 110.84}, "sites": [["Co", "2a", 0, 0, 0], ["V", "4i", 0.1973, 0, 0.6609], ["O", "4i", 0.0408, 0, 0.7285], ["O", "4i", 0.3066, 0, 0.4343], ["O", "4i", 0.35, 0, 0.888]], "relaxed_in": "r²SCAN+U (U = 2.3 eV on Co and 1 eV on V)", "starting_structure": "a calculated one from the Materials Project"}, "ground_state": {"method": "r²SCAN+U", "program": "dft", "energy_above_hull_meV_per_atom": 0, "magnetic_order": "antiferromagnetic", "kind_of_order_is_decided_in_this_method": false}, "notes_on_the_results": {"notes": ["The remaining notes are on the crystal's structure and ground state.", "The magnetic order is undecided, since the lowest states are too close to rank with confidence.", "The gap depends on the order: in r²SCAN+U and on the same k-points, another state, with a net moment of 3.0 μB per formula unit, has a gap that is 0.09 eV narrower."]}, "run_times": {"this_property": ["HSE06 single point (18 atoms, 25 k-points, spin-polarised): 2.8 min on 16 vCPUs (AMD EPYC).", "HSE06 DFPT permittivity and Born charges with their ground state (18 atoms, 25 k-points, spin-polarised): 14 min on 16 vCPUs (AMD EPYC).", "Together these used 4.6 vCPU-hours."]}}